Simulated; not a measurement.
{"formula": "GdAg2", "space_group": "I4/mmm", "property": "relaxed structure and ground state", "method": {"name": "HSEsol", "program": "dft", "in_general": "The crystal is relaxed with density functional theory in a plane-wave PAW code, using HSEsol, a hybrid of PBEsol with a quarter of exact exchange at short range, with spin. DFT starts from a learned potential's guess (PET-MAD or PET-OMat) where that lies near the starting structure, and from the starting structure too where the guess goes far. A few collinear magnetic orders are tried wherever a moment survives, and the relaxation keeps the starting symmetry unless such an order lowers it. All this is at 0 K, for perfectly ordered crystals, without zero-point energy, spin–orbit coupling, a Hubbard U or long-range dispersion forces. Here r²SCAN relaxes each crystal first and searches its magnetic orders. HSEsol then relaxes it again on a coarser k-mesh, and its energy is corrected to the usual mesh by the change that r²SCAN shows between the two. In HSE06, where we tested it, that leaves an error of about 2 meV per atom in an insulator, and up to 20 in a metal. Where both functionals give a crystal no moments and a gap of over 0.15 eV, and r²SCAN shows that the coarser mesh displaces its structure, that is corrected in the same way.", "caveats": ["HSEsol keeps HSE06's screening length, which HSE06's authors chose partly by its agreement with 13 solids' measured band gaps."]}, "notes": ["HSEsol began from r²SCAN's result, and ran on a coarser k-mesh. Its energy is corrected to the usual mesh by the change that r²SCAN shows between the two, which in a metal leaves it uncertain by 5 to 20 meV per atom."], "values": {"volume_Å3_per_atom": 21.32, "density_g_per_cm3": 9.68, "formation_energy_eV_per_atom": -0.277, "band_gap_eV": 0.0, "magnetic_order": "antiferromagnetic", "net_spin_moment_μB_per_formula_unit": 0.0, "largest_atomic_spin_moment_μB": 7.12}, "structure": {"cell": {"a": 3.727, "c": 9.21}, "sites": [["Gd", "2a", 0, 0, 0], ["Ag", "4e", 0, 0, 0.3274]], "relaxed_in": "HSEsol", "starting_structure": "a measured one from the Crystallography Open Database", "before_relaxation": {"space_group": "I4/mmm", "cell": {"a": 3.743, "c": 9.352}, "sites": [["Gd", "2a", 0, 0, 0], ["Ag", "4e", 0, 0, 0.327]]}}, "measured": ["Measured at an unlisted temperature: a = 3.743 Å and c = 9.352 Å (Gignoux et al., Journal of Magnetism and Magnetic Materials, 1991; COD 1509804). The relaxed volume is 2.4% smaller. In the measured cell, the relaxed fractional coordinates put every atom within 0.01 Å of its measured place."], "notes_on_the_results": {"notes": ["Relaxed GdAg₂: space group I4/mmm, 3 atoms in the primitive cell, 21.32 Å³ per atom, 9.68 g/cm³", "Neighbours: Gd has 10 Ag (2 at 3.01 and 8 at 3.08 Å) and 4 Gd at 3.73 Å. Ag has 5 Ag (4 at 3.00 and 1 at 3.18 Å) and 5 Gd (1 at 3.01 and 4 at 3.08 Å).", "Formation energy: −0.277 eV per atom, from ferromagnetic hcp Gd (space group P6_3/mmc) and fcc Ag (space group Fm-3m).", "Magnetism: antiferromagnetic, with no net moment. Spins are opposed in all of the Gd–Gd pairs at 3.73 Å and in none at 5.27 Å. The spins form alternating (110) layers, 2.6 Å apart. The moments within atomic spheres, whose radii are about 0.4 of each atom's shortest bond and so grow with it, are Gd ±7.12 μB. r²SCAN searched the magnetic orders from four collinear starts, and its best with opposed spins was then relaxed in HSEsol, as were parallel spins. In HSEsol it lies 19.1 meV per Gd below them, give or take 60 on these k-meshes, which is too little to rank them. In r²SCAN itself, the best order with opposed spins lies 14.4 meV per Gd below parallel spins.", "r²SCAN had relaxed the crystal to 21.76 Å³ per atom.", "Band gap (HSEsol): none, so it is a metal."]}, "run_times": {"this_calculation": ["r²SCAN single point, 10 runs (spin-polarised): from 4 s (3 atoms, 147 k-points) to 39 s (3 atoms, 3,888 k-points) on 4 vCPUs, summing to 1.9 min.", "r²SCAN single point (6 atoms, 1,944 k-points, spin-polarised): 9 s on 16 vCPUs (AMD EPYC).", "r²SCAN relaxation (3 atoms, 576 k-points, spin-polarised, 5 steps): 7 s on 4 vCPUs (AMD EPYC).", "r²SCAN relaxation, 2 runs (spin-polarised, 4 steps): 16 s (6 atoms, 1,944 k-points) and 20 s (3 atoms, 3,888 k-points) on 16 vCPUs.", "HSEsol single point, 4 runs (spin-polarised): from 57 s (6 atoms, 90 k-points) to 1.7 h (3 atoms, 512 k-points) on 16 vCPUs, summing to 3.4 h.", "PBEsol+U single point, 4 runs (spin-polarised): from 3 s (6 atoms, 3×3×3 k-mesh) to 4 s (3 atoms, 32 k-points) on 4 vCPUs (AMD EPYC), summing to 14 s.", "PBEsol+U search for the lowest filling of the orbitals, 2 runs (spin-polarised, light settings): 1 s (3 atoms, 32 k-points) and 4 s (6 atoms, 3×3×3 k-mesh) on 4 vCPUs (AMD EPYC).", "HSEsol relaxation, 2 runs (spin-polarised, 4 steps): 3.5 min (6 atoms, 90 k-points) and 3.8 h (3 atoms, 512 k-points) on 16 vCPUs (AMD EPYC).", "Together these used 115 vCPU-hours."]}}